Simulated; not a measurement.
{"reaction": "[Ce(C₁₀H₁₂N₂O₈)(H₂O)₂]⁻ ⇌ [Ce(C₁₀H₁₂N₂O₈)(OH)]²⁻ + H₂O + H⁺", "what": "Loss of a proton from Ce(III) with 1 × ethylenediaminetetraacetate, at a net charge of −1", "ligand": {"name": "ethylenediaminetetraacetate", "as_a_neutral_molecule": "C₁₀H₁₆N₂O₈", "SMILES_without_its_movable_protons,_and_with_its_donors_numbered": "[O-:3]C(=[O:7])C[N:1](CC([O-:4])=[O:8])CC[N:2](CC([O-:5])=[O:9])CC([O-:6])=[O:10]"}, "about": "An equilibrium in water at 25 °C and infinite dilution, of the sort that decides what wet etches, cleans and polishes dissolve and keep in solution. A complex here has one central atom, and is given in its lowest form found, with whatever number of bound waters that has. Ions and ligands are crossed to fill series, so many of these species would really precipitate, polymerise or react further, or form too slowly to be seen, and none of that is considered.", "series": ["Loss of a proton from M(III) with 1 × ethylenediaminetetraacetate, at a net charge of −1", "Loss of a proton from Ce(III) with 1 × L, at a net charge of −1", "Loss of a proton from Ce(III) with n × ethylenediaminetetraacetate, at a net charge of +3 − 4n", "Loss of a proton from Ce(III) with 1 × ethylenediaminetetraacetate, at a net charge of q"], "method": {"solvent": "There are two models of the water, both inside a continuum. The fuller one gives each solute 12 explicit outer waters, beyond any that are bound to its centre. The other has no outer waters. The continuum has no hydrogen bonds, and hydrates small or highly charged ions too weakly, so without outer waters a reaction that neutralises charge is often too favourable by many powers of ten.", "structures": "The learned potential OrbMol-v2, with a cheap continuum and corrections from DFT, searched the number of bound waters, the donors, the protons' places, the shape and the conformation. The lowest forms were then relaxed in B3LYP-D4 by PySCF, in C-PCM water with SMD's radii, with def2-SVP on H to F, def2-TZVP on heavier atoms (less the main groups' f functions), and diffuse functions on N, chalcogens and halogens. They were ranked by their free energy in ωB97M-V, the main method, less 8 kJ/mol for each bound water, which is our estimate of its gain from outer waters. The lowest was given outer waters, as were any close second and any likely form with one or two more bound waters, which may last only among outer ones. The lowest of those was then taken, by that method and the potential's vibrations, or by DFT's own where those were in doubt. It's used in every method. The model with no outer waters uses the form from which that cluster was begun, which needn't be its own lowest. Except under its clusters, a species is described below as it is with no outer waters.", "outer_waters": "The learned potential searched about 250 arrangements of the outer waters on that form, and B3LYP-D4 relaxed the whole of the likeliest cluster in which the solute keeps its protons and ligands. Its vibrations are from one-sided differences of DFT's forces, less the potential's estimate of their anharmonic error. A solute X has the chemical potential of X(H₂O)₁₂, less that of (H₂O)₁₂ at a twelfth of the liquid's concentration. One minimum so stands for the liquid's many arrangements. Bound waters may come off as it relaxes, which leaves more than 12 outer ones, and those further ones are subtracted at water's own chemical potential. The solute's conformation isn't searched again among the waters, so it may keep an inner hydrogen bond that they would really open. A free ligand, or an ion with only water's ligands, usually has the mean of two or three independent searches. Any CCSD(T) value with outer waters is ωB97M-V's, plus what CCSD(T) changes in the reaction without them, in which each proton is for this counted as H₃O⁺ less H₂O. There is none if a species has another form among the waters.", "free_energies": "All methods share the terms for nuclear motion: a rigid rotor with B3LYP-D4's unscaled harmonic vibrations, from differences of its forces, with Grimme's free-rotor entropy for modes under about 100 cm⁻¹. Small imaginary wavenumbers, which waters' nearly free turns often give, count as real. The terms include the spin's multiplicity and the symmetry number, which for a complex and its clusters is that of its donors on the nearest ideal polyhedron, halved if it's chiral and its ligand isn't. A linear complex has the whole molecule's, if that is larger. Other forms, conformers and orbital degeneracy aren't counted. Solutes are at 1 mol/L, and water is the pure liquid.", "stand_ins": "So it searched again, with a closed-shell element standing in for the centre, for the forms and outer waters of [Ce(C₁₀H₁₂N₂O₈)(H₂O)₂]⁻, and for the forms and outer waters of [Ce(C₁₀H₁₂N₂O₈)(OH)]²⁻. DFT relaxed both results with the real element, and the second was taken if it was clearly lower or a new form.", "energies": "Final energies are single points by PySCF, in the def2-TZVPD basis with density fitting, in SMD's continuum of water at 25 °C, with SMD18's radii for Br and I and at least 2 Å for each metal. Elements past Kr have def2's scalar-relativistic core potentials, and there is no other relativity, no spin–orbit coupling and no counterpoise correction. The second continuum is C-PCM, with 1.2 times the van der Waals radii (1.32 Å for H, and at least 2.4 Å for metals) and no surface tensions. The values in a vacuum are on the same structures. There most ions with two or more negative charges don't bind their last electrons, which only the basis holds in. Ce has def2-TZVP, with no diffuse functions. Open shells are unrestricted. Several fillings of the centre's open shell were tried where its levels lie close. ", "water": "With outer waters, a water molecule's chemical potential is the step from (H₂O)₁₂ to (H₂O)₁₃, by the means of about 16 searches of each. Without them, it's that of one molecule in the continuum, at 55.34 mol/L.", "protons": "With outer waters, the proton's chemical potential is calculated, as the step from (H₂O)₁₂ to H⁺(H₂O)₁₂. Without them it isn't calculated: its hydration free energy is −1112.5 kJ/mol, which Tissandier and colleagues derived from measurements (as given by Kelly, Cramer and Truhlar, J. Phys. Chem. B 111, 408).", "properties": "Charges, spins and Wiberg's bond orders are of ωB97M-V's orbitals in SMD, in intrinsic atomic orbitals that are built on the free atoms' Hartree–Fock orbitals. The frontier levels are that calculation's too, where the lowest empty one is often a diffuse state, and the dipole is about the centre of mass.", "tests": "Of 464 species that were searched again with twice the starts, 13 came out over 14 kJ/mol lower with outer waters, which is 2.5 powers of ten in a constant, and 13 as much higher. The largest fall was 25 kJ/mol. Of 925 searches of outer waters on ions that had several, 1 ended over 25 kJ/mol above their middle one, or the lower of two. Such a stray is left out, but wouldn't be noticed in a complex with a ligand, which nearly always has only one. In 189 reactions with no outer waters, ωB97M-V/def2-QZVPPD was 2.9 kJ/mol from the main method on average (4.2% of their free energies' mean size). In 189 reactions with no outer waters, ωB97M-V by Psi4 was 0.9 kJ/mol from the main method on average (1.3% of their free energies' mean size).", "runs": "The runs below include those on rival forms, whose warnings needn't apply to the forms that are used."}, "results": [{"model": "with 12 outer waters", "equation": "[Ce(C₁₀H₁₂N₂O₈)(H₂O)₂]⁻ ⇌ [Ce(C₁₀H₁₂N₂O₈)(OH)]²⁻ + H₂O + H⁺", "known_error": "Against 183 pKa values of complexes and oxoacids that were measured, or follow from measured constants, ωB97M-V's values with 12 outer waters were 1.6 powers of ten off on average (26% of their mean size), with a mean error of −0.3. The other methods' average misses were: PBE0-D3(BJ) 2.2, r²SCAN-D4 2.6, CCSD(T) 2.1 (on 81). Between like-charged cases that differ only in the ion or the ligand, the 1548 changes were off by 55% of their measured mean size, and 90% of the 1221 of a power of ten or more had the right sign. Within one oxidation state, the 563 changes were off by 80% of their measured mean size, and 85% of the 362 of a power of ten or more had the right sign. The check of ωB97M-V, whose marks were 2 powers of ten, 50% and 85%, was missed. For the 29 with this case's charges, the mean error was +0.0, with a standard deviation of 1.6. For the 13 with this ligand, the mean error was −0.3, with a standard deviation of 1.9. Too few have this ion to give an error for those.", "scatter": "Independent searches of one solute's outer waters scatter by about 6 kJ/mol, which here is a standard deviation of about 1.4 in the value.", "pKa": {"ωB97M-V": 13.3, "PBE0-D3(BJ)": 9.4, "r²SCAN-D4": 9.6}, "agreement": "The 3 methods agree in sign, and span 3.9, or 29% of ωB97M-V's value. They share the structures and the model of the water, whose errors aren't in that spread."}, {"model": "with no outer waters", "equation": "[Ce(C₁₀H₁₂N₂O₈)(H₂O)₂]⁻ ⇌ [Ce(C₁₀H₁₂N₂O₈)(OH)]²⁻ + H₂O + H⁺", "known_error": "Against 184 pKa values of complexes and oxoacids that were measured, or follow from measured constants, ωB97M-V's values with no outer waters were 3.7 powers of ten off on average (61% of their mean size), with a mean error of −1.6. The other methods' average misses were: PBE0-D3(BJ) 3.7, r²SCAN-D4 3.6, LC-ωPBE-D3(BJ) 3.8, CCSD(T) 4.3 (on 98). Between like-charged cases that differ only in the ion or the ligand, the 1583 changes were off by 91% of their measured mean size, and 87% of the 1256 of a power of ten or more had the right sign. Within one oxidation state, the 564 changes were off by 118% of their measured mean size, and 85% of the 363 of a power of ten or more had the right sign. The check of ωB97M-V, whose marks were 2 powers of ten, 50% and 85%, was missed. For the 29 with this case's charges, the mean error was +2.8, with a standard deviation of 2.9. For the 13 with this ligand, the mean error was +0.3, with a standard deviation of 4.3. Too few have this ion to give an error for those.", "pKa": {"ωB97M-V": 12.1, "PBE0-D3(BJ)": 13.7, "r²SCAN-D4": 12.9, "LC-ωPBE-D3(BJ)": 14.0}, "agreement": "The 4 methods agree in sign, and span 1.9, or 16% of ωB97M-V's value. They share the structures and the model of the water, whose errors aren't in that spread.", "in_another_continuum": {"ωB97M-V in C-PCM": 12.5}}], "free_energy's_parts_kJ_per_mol": {"ωB97M-V energy in a vacuum": 1635.5, "ωB97M-V SMD solvation": -373.9, "the protons' cited hydration": -1112.5, "B3LYP-D4 nuclear motion, with spin and symmetry": -79.7, "total with no outer waters": 69.3, "ωB97M-V change to the model with outer waters": 6.4, "total with 12 outer waters": 75.7}, "species": [{"species": "[Ce(C₁₀H₁₂N₂O₈)(H₂O)₂]⁻", "spin": "doublet", "spins_tried": ["doublet"], "ωB97M-V_⟨S²⟩": 0.751, "coordination_number": 8, "shape": "distorted dodecahedral", "bonds_to_the_centre": [{"donor": "carboxyl O of C₁₀H₁₂N₂O₈", "B3LYP-D4_lengths_Å": [2.423, 2.436, 2.461, 2.465], "ωB97M-V_bond_orders": [0.44, 0.43, 0.42, 0.41]}, {"donor": "amine N of C₁₀H₁₂N₂O₈", "B3LYP-D4_lengths_Å": [2.742, 2.752], "ωB97M-V_bond_orders": [0.26, 0.26]}, {"donor": "H₂O", "B3LYP-D4_lengths_Å": [2.642, 2.643], "ωB97M-V_bond_orders": [0.26, 0.26]}], "ωB97M-V_charges_e": {"Ce": 1.34, "C₁₀H₁₂N₂O₈": -2.63, "H₂O, on average": 0.15}, "ωB97M-V_spin_on_the_centre": 1.01, "most_positive_proton": {"on": "O", "ωB97M-V_charge_e": 0.426, "B3LYP-D4_bond_length_Å": 0.971}, "ωB97M-V_levels_eV": {"highest filled": -8.204, "lowest empty": 0.542}, "ωB97M-V_dipole_D": 5.95, "ωB97M-V_SMD_solvation_energy_kJ_per_mol": -420.0, "B3LYP-D4_zero_point_energy_kJ_per_mol": 741.8, "symmetry_number": 1.0, "searched": {"relaxations by the learned potential": 1152, "constitutions ranked by DFT": 79, "forms that DFT began to relax": 15}, "other_forms": [{"form": "[Ce(C₁₀H₁₂N₂O₈)(H₂O)]⁻", "spin": "doublet", "shape": "pentagonal bipyramidal", "donors": {"carboxyl O of C₁₀H₁₂N₂O₈": 4, "amine N of C₁₀H₁₂N₂O₈": 2, "H₂O": 1}, "free_energy_above_it_with_no_outer_waters_kJ_per_mol": {"ωB97M-V": 2.9, "PBE0-D3(BJ)": -2.2, "r²SCAN-D4": 2.1, "LC-ωPBE-D3(BJ)": -2.7}}, {"form": "[Ce(C₁₀H₁₂N₂O₈)]⁻", "spin": "doublet", "shape": "octahedral", "donors": {"carboxyl O of C₁₀H₁₂N₂O₈": 4, "amine N of C₁₀H₁₂N₂O₈": 2}, "free_energy_above_it_with_no_outer_waters_kJ_per_mol": {"ωB97M-V": 12.4, "PBE0-D3(BJ)": 5.9, "r²SCAN-D4": 7.7, "LC-ωPBE-D3(BJ)": 3.9}}], "B3LYP-D4_harmonic_wavenumbers_cm⁻¹": "30 42 47 53 58 64 68 81 88 90 97 103 107 113 116 126 156 166 182 186 199 207 215 220 241 248 256 270 277 340 351 353 359 362 368 423 444 450 476 502 550 564 596 608 633 668 714 720 736 741 851 872 934 937 940 941 974 989 993 999 1013 1039 1085 1130 1134 1141 1194 1239 1269 1277 1280 1318 1330 1338 1348 1350 1353 1389 1403 1404 1407 1410 1418 1434 1437 1445 1450 1468 1474 1563 1569 1602 1602 1605 1614 3007 3016 3029 3029 3035 3036 3096 3097 3100 3102 3114 3128 3760 3761 3838 3840", "B3LYP-D4_atoms_Å": "Ce 0.000 0.000 0.000; O 1.156 -1.956 -0.946; C 0.647 -2.799 -1.761; O 1.294 -3.662 -2.386; C -0.860 -2.689 -2.021; N -1.589 -2.051 -0.917; C -1.747 -2.993 0.205; C -1.774 -2.351 1.594; O -1.149 -1.244 1.732; O -2.342 -2.960 2.519; C -2.892 -1.520 -1.372; C -3.469 -0.463 -0.443; N -2.619 0.741 -0.331; C -2.689 1.572 -1.548; C -1.678 1.217 -2.641; O -0.587 0.669 -2.268; O -1.944 1.533 -3.817; C -2.977 1.533 0.853; C -1.861 2.489 1.289; O -0.669 2.171 0.957; O -2.166 3.484 1.975; H -0.965 -2.066 -2.922; H -1.266 -3.687 -2.266; H -2.643 -3.624 0.072; H -0.881 -3.672 0.228; H -3.629 -2.339 -1.465; H -2.759 -1.106 -2.380; H -3.609 -0.877 0.563; H -4.475 -0.189 -0.813; H -3.708 1.568 -1.972; H -2.460 2.615 -1.283; H -3.138 0.850 1.701; H -3.914 2.099 0.707; O 1.626 -0.043 2.084; O 2.212 1.270 -0.690; H 1.175 -0.229 2.923; H 2.138 0.766 2.244; H 3.023 0.741 -0.634; H 2.406 2.081 -0.193", "its_clusters_with_outer_waters": [{"hydrogen_bonds_given_to_the_outer_waters": 3, "hydrogen_bonds_taken_from_them": 11, "ωB97M-V_charge_on_them_e": -0.46, "B3LYP-D4_bonds_to_the_centre_Å": {"carboxyl O of C₁₀H₁₂N₂O₈": [2.424, 2.44, 2.484, 2.507], "amine N of C₁₀H₁₂N₂O₈": [2.777, 2.783], "H₂O": [2.602, 2.605]}, "ωB97M-V_chemical_potential_less_that_with_no_outer_waters_kJ_per_mol": -30.0}], "the_first_cluster's_B3LYP-D4_atoms_Å": "Ce 0.000 0.000 0.000; O 1.328 -1.609 -1.347; C 0.877 -2.604 -2.019; O 1.569 -3.572 -2.384; C -0.596 -2.511 -2.411; N -1.419 -1.999 -1.304; C -1.661 -3.072 -0.322; C -1.842 -2.597 1.115; O -1.228 -1.529 1.452; O -2.527 -3.289 1.895; C -2.685 -1.428 -1.814; C -3.440 -0.606 -0.781; N -2.702 0.590 -0.314; C -2.778 1.685 -1.301; C -1.718 1.608 -2.397; O -0.564 1.192 -2.033; O -1.992 1.985 -3.552; C -3.205 1.035 0.993; C -2.209 1.886 1.776; O -0.975 1.805 1.441; O -2.623 2.578 2.725; H -0.642 -1.796 -3.247; H -0.957 -3.486 -2.779; H -2.518 -3.699 -0.619; H -0.778 -3.730 -0.286; H -3.355 -2.237 -2.162; H -2.448 -0.816 -2.694; H -3.678 -1.224 0.094; H -4.409 -0.309 -1.220; H -3.782 1.746 -1.751; H -2.589 2.642 -0.790; H -3.395 0.153 1.622; H -4.161 1.580 0.908; O 1.875 -0.687 1.672; O 1.818 1.850 -0.201; H 1.828 0.012 2.361; H 2.713 -0.582 1.166; H 2.668 1.620 0.203; H 1.524 2.691 0.227; O 1.743 -3.548 1.621; H 2.395 -3.695 0.902; H 1.722 -2.576 1.727; O 0.947 1.272 3.389; H 1.327 2.026 3.863; H 0.288 1.647 2.762; O -5.709 -0.459 3.321; H -5.511 0.498 3.420; H -4.883 -0.923 3.591; O 1.801 0.531 -3.290; H 1.795 -0.318 -2.809; H 1.013 0.979 -2.903; O -3.445 -1.897 4.098; H -2.663 -1.353 4.319; H -3.129 -2.429 3.327; O 3.773 -0.921 -0.327; H 2.943 -1.217 -0.772; H 4.085 -0.181 -0.895; O 0.593 4.002 0.938; H -0.063 3.338 1.253; H 0.984 4.372 1.743; O -5.206 2.298 3.556; H -4.270 2.429 3.258; H -5.219 2.591 4.480; O -0.306 0.605 -5.363; H 0.493 0.445 -4.828; H -0.885 1.125 -4.761; O 3.627 -3.863 -0.515; H 2.968 -3.778 -1.243; H 4.008 -2.968 -0.445; O 4.301 1.134 -2.191; H 3.407 1.045 -2.598; H 4.294 2.009 -1.774; O -0.804 -0.851 4.087; H -0.214 -0.073 4.039; H -0.932 -1.112 3.144"}, {"species": "[Ce(C₁₀H₁₂N₂O₈)(OH)]²⁻", "spin": "doublet", "spins_tried": ["doublet"], "ωB97M-V_⟨S²⟩": 0.751, "coordination_number": 7, "shape": "irregular, and nearest to pentagonal bipyramidal", "opposite_each_other": ["carboxyl O of C₁₀H₁₂N₂O₈ and carboxyl O of C₁₀H₁₂N₂O₈"], "bonds_to_the_centre": [{"donor": "carboxyl O of C₁₀H₁₂N₂O₈", "B3LYP-D4_lengths_Å": [2.47, 2.474, 2.492, 2.497], "ωB97M-V_bond_orders": [0.4, 0.4, 0.38, 0.38]}, {"donor": "amine N of C₁₀H₁₂N₂O₈", "B3LYP-D4_lengths_Å": [2.76, 2.777], "ωB97M-V_bond_orders": [0.23, 0.22]}, {"donor": "OH", "B3LYP-D4_lengths_Å": [2.283], "ωB97M-V_bond_orders": [0.77]}], "ωB97M-V_charges_e": {"Ce": 1.31, "C₁₀H₁₂N₂O₈": -2.76, "OH": -0.55}, "ωB97M-V_spin_on_the_centre": 1.01, "most_positive_proton": {"on": "O", "ωB97M-V_charge_e": 0.365, "B3LYP-D4_bond_length_Å": 0.966}, "ωB97M-V_levels_eV": {"highest filled": -7.805, "lowest empty": 0.714}, "ωB97M-V_dipole_D": 12.42, "ωB97M-V_SMD_solvation_energy_kJ_per_mol": -763.2, "B3LYP-D4_zero_point_energy_kJ_per_mol": 645.3, "symmetry_number": 1.0, "searched": {"relaxations by the learned potential": 396, "constitutions ranked by DFT": 40, "forms that DFT began to relax": 17}, "other_forms": [{"form": "[Ce(C₁₀H₁₂N₂O₈)(OH)(H₂O)]²⁻", "spin": "doublet", "shape": "dodecahedral", "donors": {"carboxyl O of C₁₀H₁₂N₂O₈": 4, "amine N of C₁₀H₁₂N₂O₈": 2, "OH": 1, "H₂O": 1}, "free_energy_above_it_with_no_outer_waters_kJ_per_mol": {"ωB97M-V": 10.1, "PBE0-D3(BJ)": 13.4, "r²SCAN-D4": 7.1, "LC-ωPBE-D3(BJ)": 15.2}}], "B3LYP-D4_harmonic_wavenumbers_cm⁻¹": "30 42 49 55 58 63 74 76 78 88 97 114 130 134 160 164 176 180 195 212 238 246 273 319 349 357 358 366 420 428 445 487 522 539 579 597 598 631 654 714 718 738 740 843 867 931 936 938 938 976 980 996 1014 1018 1047 1076 1128 1133 1150 1202 1271 1274 1277 1278 1306 1308 1349 1353 1356 1360 1388 1408 1409 1414 1416 1429 1439 1445 1448 1448 1458 1470 1596 1596 1600 1607 2999 3009 3017 3019 3023 3025 3092 3092 3097 3101 3103 3111 3831", "B3LYP-D4_atoms_Å": "Ce 0.000 0.000 0.000; O -1.144 -0.831 -2.052; C -2.359 -1.219 -2.100; O -3.019 -1.363 -3.150; C -3.066 -1.477 -0.763; N -2.134 -1.745 0.334; C -1.577 -3.098 0.234; C -0.224 -3.246 0.938; O 0.503 -2.199 1.015; O 0.113 -4.375 1.348; C -2.745 -1.536 1.662; C -2.909 -0.070 2.028; N -1.628 0.659 2.129; C -1.859 2.105 2.029; C -2.102 2.575 0.591; O -1.547 1.895 -0.336; O -2.776 3.609 0.408; C -0.891 0.333 3.352; C 0.598 0.685 3.264; O 1.104 0.785 2.098; O 1.235 0.813 4.330; H -3.635 -0.561 -0.544; H -3.804 -2.291 -0.889; H -2.282 -3.859 0.614; H -1.388 -3.337 -0.824; H -3.734 -2.029 1.715; H -2.111 -2.037 2.406; H -3.468 -0.001 2.981; H -3.525 0.435 1.271; H -0.959 2.641 2.370; H -2.692 2.430 2.677; H -1.333 0.818 4.242; H -0.934 -0.753 3.527; O 1.890 0.577 -1.144; H 2.753 0.919 -0.876", "forms_compared_with_outer_waters": {"about": "Each is from its own search, and as DFT left it. Their free energies are by ωB97M-V and the learned potential's vibrations, and are unsure by about 10 kJ/mol. ", "forms": [{"form": "[Ce(C₁₀H₁₂N₂O₈)(OH)]²⁻", "spin": "doublet", "shape": "capped trigonal prismatic", "donors": {"carboxyl O of C₁₀H₁₂N₂O₈": 4, "amine N of C₁₀H₁₂N₂O₈": 2, "OH": 1}, "free_energy_kJ_per_mol": 0}, {"form": "[Ce(C₁₀H₁₂N₂O₈)(OH)(H₂O)]²⁻", "spin": "doublet", "shape": "dodecahedral", "donors": {"carboxyl O of C₁₀H₁₂N₂O₈": 4, "amine N of C₁₀H₁₂N₂O₈": 2, "OH": 1, "H₂O": 1}, "free_energy_kJ_per_mol": 11}]}, "its_clusters_with_outer_waters": [{"hydrogen_bonds_given_to_the_outer_waters": 0, "hydrogen_bonds_taken_from_them": 14, "ωB97M-V_charge_on_them_e": -0.83, "B3LYP-D4_bonds_to_the_centre_Å": {"carboxyl O of C₁₀H₁₂N₂O₈": [2.465, 2.476, 2.487, 2.499], "amine N of C₁₀H₁₂N₂O₈": [2.749, 2.801], "OH": [2.363]}, "ωB97M-V_chemical_potential_less_that_with_no_outer_waters_kJ_per_mol": -39.7}], "the_first_cluster's_B3LYP-D4_atoms_Å": "Ce 0.000 0.000 0.000; O -1.089 -1.199 -1.886; C -2.355 -1.312 -1.951; O -3.011 -1.274 -3.018; C -3.110 -1.443 -0.630; N -2.214 -1.639 0.512; C -1.702 -3.014 0.574; C -0.377 -3.101 1.333; O 0.427 -2.119 1.184; O -0.127 -4.113 2.018; C -2.848 -1.279 1.797; C -2.901 0.219 2.040; N -1.562 0.849 2.097; C -1.693 2.300 1.920; C -1.996 2.669 0.472; O -1.463 1.950 -0.432; O -2.727 3.662 0.240; C -0.850 0.528 3.338; C 0.669 0.620 3.211; O 1.158 0.823 2.055; O 1.353 0.444 4.248; H -3.670 -0.505 -0.502; H -3.861 -2.251 -0.720; H -2.440 -3.704 1.019; H -1.491 -3.373 -0.445; H -3.874 -1.687 1.853; H -2.281 -1.768 2.600; H -3.457 0.413 2.976; H -3.469 0.705 1.236; H -0.737 2.788 2.168; H -2.463 2.724 2.587; H -1.180 1.161 4.181; H -1.062 -0.510 3.627; O 1.697 0.825 -1.422; H 1.639 1.764 -1.657; O -2.034 2.415 -3.125; H -1.763 2.213 -2.201; H -1.678 1.692 -3.697; O 1.062 -0.709 -3.563; H 0.313 -1.139 -3.101; H 1.386 -0.086 -2.853; O 3.203 -2.133 1.155; H 2.222 -2.210 1.157; H 3.374 -1.213 0.840; O -2.991 4.910 -2.235; H -2.681 4.188 -2.814; H -2.906 4.506 -1.342; O -5.259 2.309 -0.535; H -4.467 2.819 -0.290; H -5.012 1.863 -1.377; O -1.339 0.294 -4.733; H -1.915 -0.334 -4.239; H -0.429 0.037 -4.467; O -4.514 1.181 -2.970; H -3.681 1.702 -3.072; H -4.193 0.257 -2.963; O 3.529 0.556 0.538; H 2.955 0.684 -0.269; H 2.899 0.748 1.264; O 1.329 -3.601 4.368; H 0.874 -3.765 3.511; H 2.053 -2.963 4.160; O 0.252 -1.538 5.966; H 0.597 -0.779 5.450; H 0.530 -2.317 5.436; O -4.260 4.914 2.151; H -3.693 4.457 1.486; H -4.943 5.356 1.625; O 3.248 -1.641 3.876; H 3.314 -1.784 2.901; H 2.677 -0.849 3.976"}], "run_times": ["a search by a learned potential (OrbMol-v2, with a cheap continuum), with single points by B3LYP-D4 in C-PCM water in PySCF (51 atoms): 4,008 s on 16 vCPUs (AMD EPYC).", "relaxation of the likeliest forms by B3LYP-D4 in C-PCM water, in PySCF, 5 runs (42 to 45 atoms): 1,856 to 7,547 s each on 32 vCPUs (AMD EPYC, Intel Xeon).", "a search by a learned potential, with no result as it passed its time limit, 4 runs: 5,404 s each on 16 vCPUs (AMD EPYC).", "a search by a learned potential (OrbMol-v2, with a cheap continuum), with single points and forces by B3LYP-D4 in C-PCM water in PySCF, 2 runs (54 to 56 atoms): 4,918 to 5,022 s each on 32 vCPUs (AMD EPYC).", "a search by a learned potential (OrbMol-v2, with a cheap continuum and a closed-shell stand-in for the centre), with single points by B3LYP-D4 in C-PCM water in PySCF (51 atoms): 3,686 s on 16 vCPUs (Intel Xeon).", "a search by a learned potential (OrbMol-v2, with a cheap continuum and a closed-shell stand-in for the centre), with single points and forces by B3LYP-D4 in C-PCM water in PySCF, 2 runs (54 to 56 atoms): 4,166 to 5,693 s each on 32 vCPUs (AMD EPYC, Intel Xeon).", "a search by a learned potential (OrbMol-v2, with a cheap continuum), with single points by B3LYP-D4 in C-PCM water in PySCF (3 atoms): 18 s on 8 vCPUs (AMD EPYC).", "relaxation of the likeliest forms by B3LYP-D4 in C-PCM water, in PySCF (3 atoms): 17 s on 4 vCPUs (AMD EPYC).", "vibrations by B3LYP-D4 in C-PCM water, in PySCF (3 atoms): 5 s on 4 vCPUs (AMD EPYC).", "def2-TZVPD single points in PySCF, in four functionals in SMD water, and in ωB97M-V also in C-PCM and a vacuum (3 atoms): 11 s on 4 vCPUs (AMD EPYC).", "def2-TZVPD single points in PySCF, in four functionals in SMD water, and in ωB97M-V also in C-PCM and a vacuum, 10 runs (33 to 39 atoms): 1,319 to 2,933 s each on 16 vCPUs (AMD EPYC, Intel Xeon).", "def2-TZVPD single points in PySCF, in four functionals in SMD water, and in ωB97M-V also in C-PCM and a vacuum (42 atoms): 1,584 s on 32 vCPUs (Intel Xeon).", "vibrations by B3LYP-D4 in C-PCM water, in PySCF, 13 runs (33 to 39 atoms): 1,280 to 2,852 s each on 32 vCPUs (AMD EPYC, Intel Xeon).", "a search for forms with more bound waters by a learned potential (OrbMol-v2, with a cheap continuum), with single points by B3LYP-D4 in C-PCM water in PySCF, 2 runs (41 to 42 atoms): 700 to 933 s each on 16 vCPUs (AMD EPYC).", "a search of outer waters by a learned potential (OrbMol-v2, with a cheap continuum), 3 runs (71 to 75 atoms): 1,810 to 2,289 s each on 32 vCPUs (AMD EPYC).", "relaxation with outer waters in PySCF, with no result as it ran out of memory, 2 runs: 560 to 615 s each on 32 vCPUs (AMD EPYC, Intel Xeon).", "relaxation with outer waters by B3LYP-D4 in C-PCM water, in PySCF, 2 runs (75 atoms): 3,933 to 4,478 s each on 60 vCPUs (Intel Xeon).", "a search of outer waters by a learned potential (OrbMol-v2, with a cheap continuum), with a closed-shell stand-in for the centre, 3 runs (71 to 75 atoms): 2,036 to 2,723 s each on 32 vCPUs (AMD EPYC).", "def2-TZVPD single points in PySCF, in three functionals in SMD water, 3 runs (71 to 75 atoms): 1,993 to 3,076 s each on 60 vCPUs (Intel Xeon).", "vibrations with outer waters by B3LYP-D4 in C-PCM water, in PySCF, 23 runs (71 to 75 atoms): 2,971 to 6,362 s each on 32 vCPUs (AMD EPYC, Intel Xeon).", "relaxation with outer waters by B3LYP-D4 in C-PCM water, in PySCF, 4 runs (71 to 74 atoms): 3,769 to 12,758 s each on 32 vCPUs (AMD EPYC, Intel Xeon)."]}